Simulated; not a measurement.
{"formula": "SrMg2As2", "space_group": "P-3m1", "property": "surface energy and band edges", "of": {"face": "(1 0 -1 2)", "termination": "As, with Mg at 0.30 Å beneath it as cut"}, "method": {"name": "r²SCAN+rVV10 on a slab, with HSE06 for the band edges that are marked so", "program": "dft", "known_error": "In our tests on ten faces, ionisation energies were on average 0.4 eV off in HSE06 and 0.8 in r²SCAN, and up to 1.1 and 1.7 too low (MgO), and seven faces' affinities 0.3 and 0.4 eV off on average, and up to 0.9 and 1.2; the surface energy is untested."}, "notes": ["The band edges are the crystal's own, and leave out the face's states in the gap.", "The cut breaks 8.6 Mg–As (2.67 to 2.71 Å) and 4.3 Sr–As (3.19 Å) bonds per nm², for the two new faces together.", "The slab is bare and stoichiometric. A learned potential (PET-OMat) chose its cut and starting positions, from which r²SCAN+rVV10 relaxed it, with its middle held. A reconstruction may have been missed.", "The remaining notes are on the crystal's structure and ground state.", "The gap in r²SCAN+rVV10 is typically 20 to 30% too narrow, by our tests."], "values": {"surface_energy_J_per_m2": 0.91, "ionisation_energy_eV": 4.6, "electron_affinity_eV": 2.91, "ionisation_energy_hse06_eV": 4.73, "electron_affinity_hse06_eV": 2.78, "gap_at_face_eV": 1.55, "filled_surface_states_above_valence_top_eV": 0.15, "tensile_surface_stress_averaged_over_directions_N_per_m": 0.1, "outer_atoms_move_out_from_slab_middle_A": {"As": -0.06}}, "structure": {"cell": {"a": 4.401, "c": 7.385}, "sites": [["Sr", "1a", 0, 0, 0], ["Mg", "2d", "1/3", "2/3", 0.3715], ["As", "2d", "1/3", "2/3", 0.738]], "relaxed_in": "r²SCAN+rVV10", "starting_structure": "a calculated one from the Materials Project", "slab": {"atoms": 40, "thickness_A": 21.2, "surface_cell": {"a": 4.4, "b": 10.61, "gamma": 90.0}}}, "ground_state": {"method": "r²SCAN+rVV10", "program": "dft", "energy_above_hull_meV_per_atom": 0, "magnetic_order": "none"}, "notes_on_the_results": {"notes": ["Another cut of this face gives 0.9 J/m²."]}, "run_times": {"this_property": ["The learned potential PET-OMat, first guess at the structure, which DFT may not use (5 atoms): 8 s on 4 vCPUs (AMD EPYC).", "The learned potential PET-OMat, screening and relaxations of candidate slabs, 3 runs (at most 128 atoms): from 23 s (1 face) to 2.1 min (12 faces) on 16 vCPUs (AMD EPYC), summing to 3.3 min.", "r²SCAN+rVV10 relaxation in a fixed cell, 2 runs (cell with vacuum, 4 steps): 9 s (10 atoms, 16 k-points) and 48 s (25 atoms, 8 k-points) on 4 vCPUs.", "r²SCAN+rVV10 single point, 4 runs: from 4 s (10 atoms, 25 k-points, cell with vacuum) to 40 s (25 atoms, 15 k-points, cell with vacuum) on 4 vCPUs, summing to 55 s.", "r²SCAN+rVV10 relaxation in a fixed cell, 5 runs (cell with vacuum): from 22 s (40 atoms, 8 k-points, 2 steps) to 2.7 min (80 atoms, 4 k-points, 4 steps) on 16 vCPUs, summing to 4.7 min.", "r²SCAN+rVV10 relaxation in a fixed cell (15 atoms, 16 k-points, cell with vacuum, 2 steps): 16 s on 4 vCPUs (Intel Xeon).", "r²SCAN+rVV10 single point, 5 runs (cell with vacuum): from 17 s (35 atoms, 15 k-points) to 63 s (80 atoms, 6 k-points) on 16 vCPUs, summing to 2.8 min.", "r²SCAN+rVV10 single point, 7 runs: from 7 s (10 atoms, 60 k-points) to 78 s (60 atoms, 6 k-points, cell with vacuum) on 4 vCPUs, summing to 3.3 min.", "r²SCAN+rVV10 single point with band energies, 4 runs (cell with vacuum): from 13 s (15 atoms, 25 k-points, bands at 16 k-points) to 2.8 min (80 atoms, 6 k-points, bands at 14 k-points) on 16 vCPUs, summing to 4.3 min.", "r²SCAN+rVV10 single point with band energies (5 atoms, 75 k-points, bands at 1 k-point): 5 s on 4 vCPUs (Intel Xeon).", "HSE06 single point with band energies (5 atoms, 75 k-points, bands at 4 k-points): 16 s on 16 vCPUs (AMD EPYC).", "HSE06 single point, 4 runs (cell with vacuum): from 9 s (10 atoms, 9 k-points) to 3.4 min (60 atoms, 4 k-points) on 16 vCPUs (Intel Xeon), summing to 6.4 min.", "Together these used 6.2 vCPU-hours.", "These runs were for 4 cuts of its faces together."]}}